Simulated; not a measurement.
{"formula": "Ca2PdZn2", "space_group": "Immm", "property": "surface energy and work function", "of": {"face": "(0 0 1)", "termination": "Ca, with PdZn2 at 1.76 Å beneath it as cut"}, "method": {"name": "r²SCAN on a slab", "program": "dft", "known_error": "In our r²SCAN tests, work functions were 0.2 eV too low on average and up to 0.7 (37 faces of 16 crystals), and five elements' mean surface energies within 21% of measurement; compounds' are untested."}, "notes": ["The surface stress is rough: in our test on one face of a metal, it went from 0.8 to 1.9 N/m with the mesh and the thickness.", "The cut breaks 17.2 Ca–Ca (3.61 Å), 17.2 Ca–Pd (3.72 Å) and 17.2 Ca–Zn (3.17 Å) bonds per nm², for the two new faces together.", "The slab is bare and stoichiometric. A learned potential (PET-OMat) chose its cut and starting positions, from which r²SCAN relaxed it. A reconstruction may have been missed, and no other thickness was tried."], "values": {"surface_energy_J_per_m2": 0.63, "work_function_eV": 2.19, "tensile_surface_stress_averaged_over_directions_N_per_m": 0.7, "outer_atoms_move_out_from_slab_middle_A": {"Ca": -0.16}}, "structure": {"cell": {"a": 4.634, "b": 5.032, "c": 9.348}, "sites": [["Ca", "4i", 0, 0, 0.3113], ["Pd", "2b", 0, 0.5, 0.5], ["Zn", "4g", 0, 0.2494, 0]], "relaxed_in": "r²SCAN", "starting_structure": "a calculated one from the Alexandria database", "slab": {"atoms": 20, "thickness_A": 18.7, "surface_cell": {"a": 4.63, "b": 5.03, "gamma": 90.0}}}, "ground_state": {"method": "r²SCAN", "program": "dft", "energy_above_hull_meV_per_atom": 23, "magnetic_order": "none"}, "run_times": {"this_property": ["The learned potential PET-OMat, first guess at the structure, which DFT may not use (5 atoms): 10 s on 4 vCPUs (AMD EPYC).", "The learned potential PET-OMat, screening and relaxations of candidate slabs, 3 runs (at most 112 atoms): from 34 s (1 face) to 2.6 min (12 faces) on 16 vCPUs, summing to 3.9 min.", "r²SCAN relaxation in a fixed cell (20 atoms, 64 k-points, cell with vacuum, 4 steps): 70 s on 4 vCPUs (AMD EPYC 9R14).", "r²SCAN relaxation in a fixed cell, 3 runs (cell with vacuum): from 43 s (20 atoms, 64 k-points, 4 steps) to 1.9 min (40 atoms, 32 k-points, 5 steps) on 16 vCPUs (Intel Xeon), summing to 4.3 min.", "r²SCAN single point, 4 runs: from 28 s (5 atoms, 2,160 k-points) to 1.7 min (20 atoms, 132 k-points, cell with vacuum) on 4 vCPUs, summing to 4.6 min.", "r²SCAN single point, 4 runs: from 42 s (10 atoms, 1,056 k-points) to 76 s (40 atoms, 66 k-points, cell with vacuum) on 16 vCPUs (Intel Xeon), summing to 3.8 min.", "Together these used 3.6 vCPU-hours.", "These runs were for 4 cuts of its faces together."]}}